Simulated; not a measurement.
{"fragment": "Al(CH3)3", "formula": "AlC3H9", "covered_by": "PF3*, 3 in the cell, or 2.9 a nm²", "face": "IrAl(110)", "about": "Part of a network of reactions for the thermal atomic layer deposition of IrAl on itself. The slab was cut from the crystal at rev-vdW-DF2's lattice (a = 3.006 Å), and is 6.5 Å thick, with its lowest 50% of atoms held and Al and Ir outermost. In rev-vdW-DF2 it had the lowest surface energy, by only 1 to 3%, of 8 endings of 5 low-index faces that aren't polar, each in its smallest cell, at chemical potentials midway between those of the film's equilibria with its two neighbouring solids. In rev-vdW-DF2's tests of this slab with Cl, CO and an adatom, a finer k-mesh than the energies' moved an energy of adsorption by up to 0.04 eV (2.2%), a wider cell (where the site was the same) by 0.02 eV (1.0%), and more held layers by 0.08 eV (4.1%), where the percentages are of those energies' mean size.", "method": "Plane-wave PAW DFT in our DFT code. rev-vdW-DF2 made the structures and vibrations, from starts that learned potentials proposed, and r²SCAN+rVV10, optB88-vdW and RPBE are single points on those structures. optB88-vdW is close kin to rev-vdW-DF2, so their agreement shows little. RPBE has no dispersion, so it binds large fragments too weakly, to the slab and to each other. A star marks what is adsorbed. Energies are electronic, with no zero-point energy unless they say so. PET-MAD ran with D3 dispersion. The slab is Al32Ir32, with its lowest 32 atoms held, in a cell of 1.02 nm² by 27.5 Å, with a dipole correction. Its k-mesh is 2×2 shifted for structures and 3×3 for energies, which are extrapolated from a Gaussian smearing of 0.2 eV. Each energy had a search for lower electronic states. rev-vdW-DF2's also tested for a magnet, and the other methods have spin only where it found one. In a bond or a structure the slab's atoms are marked (s) and the layer's (l), and z is from the slab's highest atom under the layer alone. Atoms count as bonded within 1.22 times the sum of their covalent radii plus 0.1 Å, and hollows of different stacking aren't told apart. Wavenumbers are with the slab held still, so by the reduced mass the stretch of a bond to one of its atoms is too low, by up to about half where that atom is much the lighter. The layer is held still too, so the stretch of a heavy atom's bond to one of its light atoms can be several times too low. The layer's copies are spectators, and whatever the equation names is added to them. Every structure has that same count, which stay whole on the slab but are arranged anew, and its energy is taken against the layer alone, as its own search arranged it, which needn't be the lowest way. What is added can squeeze the spectators into the rest of a small cell, which can cost more than on a wide face at this coverage. Only a metal atom that is added, bare or in a complex, may bond to spectators, and not if one of its ligands is their like. Any other bond to one counts as another species, and so as another step. Whether such a layer would form, or last at a process's temperature, isn't tested here.", "the_layer_alone_in_rev-vdW-DF2": {"copies_by_their_bonds": {"P to 1 Ir": 3}}, "known_errors": ["Against 9 binding energies of H, O and small molecules on Ru, Rh and Ir, derived from measurements, the mean absolute error was 0.33 eV (29% of the mean size) in rev-vdW-DF2, 0.49 (43%) in r²SCAN+rVV10, 0.33 (29%) in optB88-vdW and 0.29 (25%) in RPBE. In rev-vdW-DF2, all of them were too strong. RPBE's error is mostly that of NH₃ and two alkanes, which it binds too weakly or not at all. In rev-vdW-DF2, 7 differences between them of over 0.2 eV (0.61 on average) were 25% off, and 100% had the right sign. So rev-vdW-DF2 missed our pass mark (0.2 eV and 25%, with differences under 50% off and 85% right in sign). Trends between faces are barely tested. No measured case had a halogen, a precursor or a large ligand, or was on Mo or a compound.", "In all 26 whole reactions that were checked against tabulated enthalpies (of metal halides, carbonyls and RuO₄), all four methods put the way from the gaseous precursor to the film too far uphill, by a mean 1.6 to 1.9 eV a molecule (47% to 57% of the mean size). Their spread doesn't show this error, and how it's shared among the steps is unknown.", "That check is of clean faces. Among spectators only two values were checked, water's binding among O on Ru and CO's barrier to burning among O on Rh (with 0.44 of a layer, against the measured 0.5), and the mean absolute error was 0.18 eV (20% of the mean size) in rev-vdW-DF2, 0.33 (37%) in r²SCAN+rVV10, 0.18 (21%) in optB88-vdW and 0.27 (30%) in RPBE. These are too few for a pass.", "A lower arrangement may exist. A fragment that is no step's reactant has seldom had such a start.", "Of 161 random states and tops on covered faces, a search twice as long from another seed found one lower by over 0.1 eV for 29 (18%), by 1.12 eV at most, and only a higher one for 25. It found one for 1 of the 2 that had none.", "In 14 random cases with no spin in the narrower cells, VASP's r²SCAN+rVV10 gave the saddles' heights over their two ends within 0.008 eV of this program's on average (1.0% of their mean size), and 0.04 eV at worst."], "search": "The learned potential PET-MAD relaxed 56 starts, and then 32 changes to the lowest. The starts brought the free molecule down onto the layer or into a hole in it, or took its poses from the clean face, so a lower form may lie behind a barrier. One more had DFT's state on the clean face, held while the spectators settled. Some were set aside, as it broke up (3 starts). Another learned potential relaxed the lowest again. DFT relaxed 8 of the proposed structures.", "reaction": "Al(CH3)3(g) → Al(CH3)3*", "its_energy_eV": {"covered": {"rev-vdW-DF2": -1.41, "r²SCAN+rVV10": -1.75, "optB88-vdW": -1.41, "RPBE": 0.19, "range": "1.94 eV, 163% of their mean size (0.34 eV without RPBE)", "signs": "differ, but only by RPBE's"}, "clean": {"rev-vdW-DF2": -1.81, "r²SCAN+rVV10": -2.07, "optB88-vdW": -1.77, "RPBE": -0.77}}, "rise_from_the_clean_face_eV": {"rev-vdW-DF2": 0.4, "r²SCAN+rVV10": 0.32, "optB88-vdW": 0.36, "RPBE": 0.96, "range": "0.64 eV, 125% of their mean size (0.08 eV without RPBE)", "signs": "agree"}, "entrance": "PET-MAD pressed the molecule through the layer onto the slab and lifted it off in several ways, and DFT relaxed only the highest point of the lowest one or two, with the height of its centre held and springs that keep its bonds from stretching far, which can raise it. A point whose layer then moved by over 0.8 Å is passed over, so the easiest way in may be lower. It lay 4.2 Å from the slab, and at -0.18 eV against the free molecule in rev-vdW-DF2. So no clear barrier over the gas was seen, but the potential may hide one further in. The layer moved by up to 0.5 Å in that relaxation, so a point further in may lie higher.", "in_rev-vdW-DF2": {"bonded": "Al to 2 Al and 2 Ir; C to 1 Ir", "bonded_on_the_clean_face": "Al to 2 Al and 2 Ir; C to 1 Ir", "bonds_to_the_slab_Å": {"Al1–Ir(s)": [2.56, 2.85], "Al1–Al(s)": [3.01, 3.06], "C10–Ir(s)": [2.19]}, "own_bonds_Å": {"Al1–C2": 1.98, "Al1–C6": 1.98}, "bader_charge_e": 0.52, "bader_charges_e": {"Al1": 2.14, "C2": -0.7, "C6": -0.7, "C10": -0.26}, "work_function_eV": {"the_layer_alone": 5.23, "with_it": 5.1}, "wavenumbers_cm-1": "69 86 133 151 167 170 207 224 258 273 290 334 430 562 576 603 640 646 702 735 751 1171 1182 1205 1396 1405 1405 1411 1418 1429 2783 2931 2932 2995 3001 3027 3032 3035 3096", "to_the_nearest_spectators_Å": ["H11–F(l) 2.25", "H12–F(l) 2.26", "Al1–F(l) 3.22"], "structure_Å": "Al1 0.00 0.00 2.12; C2 -1.20 1.10 3.26; H3 -1.97 0.47 3.72; H4 -1.69 1.97 2.82; H5 -0.56 1.47 4.08; C6 1.35 -0.80 3.32; H7 2.36 -0.97 2.92; H8 1.00 -1.75 3.74; H9 1.46 -0.10 4.17; C10 1.59 2.18 2.00; H11 0.69 2.49 2.55; H12 2.12 1.41 2.57; H13 2.26 3.07 2.01; Al(s) 1.93 -1.03 -0.02; Al(s) -1.56 1.44 -0.01; Ir(s) 1.11 1.51 -0.03; Ir(s) -0.64 -0.96 -0.16; F(l) -0.11 4.59 2.69; F(l) 4.38 1.30 2.66; F(l) -1.80 -2.49 3.07"}, "doubts": ["Some of these results are doubtful; see the notes after them."], "notes_on_the_results": {"doubts": ["Al(CH3)3* is 0.36 eV higher in rev-vdW-DF2 in the lowest pose found with no bond past the usual limit.", "In rev-vdW-DF2 2 of 8 starts of Al(CH3)3* didn't stay as they were. The lowest of those became Al(CH3)2* + CH3*, 0.19 eV below the given state, which may be short-lived.", "Al(CH3)3* on the clean face is 0.23 eV higher in rev-vdW-DF2 in the lowest pose found with no bond past the usual limit.", "In rev-vdW-DF2 1 of 4 starts of Al(CH3)3* on the clean face didn't stay as they were. The lowest of those became Al(CH3)2* + CH3*, 0.03 eV below the given state, which may be short-lived."]}, "run_times": ["a search for a fragment's layers with the learned potential PET-MAD (96 atoms): 1,671 s on 16 vCPUs (AMD EPYC).", "anneals by molecular dynamics, and relaxations with a learned potential, and not DFT (76 atoms): 103 s on one shared H100.", "relaxations with a learned potential, and not DFT, 2 runs (76 to 89 atoms): 1 to 3 s each on one shared H100.", "rev-vdW-DF2 relaxation of a slab in our DFT code, 13 runs (76 to 89 atoms): 43 to 608 s each on 16 vCPUs (AMD EPYC, Intel Xeon).", "rev-vdW-DF2 single point on a slab in our DFT code, with a search for lower electronic states, 8 runs (76 to 89 atoms): 18 to 933 s each on 16 vCPUs (AMD EPYC, Intel Xeon).", "a search for a fragment's poses with the learned potential PET-MAD (77 atoms): 707 s on 16 vCPUs (Intel Xeon).", "a search for a fragment's poses among spectators with the learned potential PET-MAD (89 atoms): 672 s on 16 vCPUs (Intel Xeon).", "a search for spectators' places around a held fragment with the learned potential PET-MAD (89 atoms): 150 s on 16 vCPUs (Intel Xeon).", "r²SCAN+rVV10 single point on a slab in our DFT code, with a search for lower electronic states, 4 runs (76 to 89 atoms): 124 to 205 s each on 16 vCPUs (AMD EPYC, Intel Xeon).", "optB88-vdW single point on a slab in our DFT code, with a search for lower electronic states, 4 runs (76 to 89 atoms): 36 to 188 s each on 16 vCPUs (AMD EPYC, Intel Xeon).", "RPBE single point on a slab in our DFT code, with a search for lower electronic states, 4 runs (76 to 89 atoms): 43 to 158 s each on 16 vCPUs (Intel Xeon).", "rev-vdW-DF2 force constants of an adsorbate by finite differences in our DFT code, 3 runs (89 atoms): 396 to 1,095 s each on 16 vCPUs (AMD EPYC, Intel Xeon).", "rev-vdW-DF2 relaxation with a molecule's height held in our DFT code, with the learned potential PET-MAD choosing the steps, 2 runs (89 atoms): 145 to 366 s each on 16 vCPUs (AMD EPYC, Intel Xeon)."]}